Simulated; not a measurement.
{"formula": "Rb2RhI2Br4", "space_group": "Fmmm", "property": "magnetic ground state among collinear orders", "method": {"name": "r²SCAN+rVV10", "program": "dft", "known_error": "On oxides and halides that come out as metals without a U in our tests, it told rightly whether a magnet has a net moment or is an antiferromagnet in 25 of 44, and gave moments to 32 of 38 that have no magnetic order. Its competing phases and elements may have used any of our builds. Put on one zero, their energies agreed within 0.13 meV per atom in nine of ten, but about one magnetic run in fifty ended in another state."}, "notes": ["The moments are spins alone, and a site's is that within a sphere whose radius is about 0.4 of its atom's shortest bond.", "A label such as Br1 counts that element's sites, in the structure's order.", "The values with spin–orbit coupling rest on a further run, with no atom moved and the spins started along c. All the others leave it out.", "Without a U, r²SCAN+rVV10 can turn an insulating oxide or halide with moments into a metal.", "r²SCAN+rVV10 can give a metal moments that are too large, or that the real one lacks, and can choose the wrong order."], "caution": "Some of these results are doubtful; see the notes after them.", "values": {"magnetic_order": "ferromagnetic", "kind_of_order_is_decided_in_this_method": false, "net_moment_μB_per_formula_unit": 0.96, "magnetisation_T": 0.038, "site_moments_μB": {"Rh": 0.25, "I": 0.13, "Br1": 0.1}, "spin_polarisation_at_fermi_level_percent": -67, "with_spin_orbit": {"sizes_of_spin_moments_μB": {"Rh": 0.18}, "net_spin_moment_μB_per_formula_unit": 0.68}, "without_it_on_the_same_k_points": {"sizes_of_spin_moments_μB": {"Rh": 0.24}, "net_spin_moment_μB_per_formula_unit": 0.87}, "list_of_orders": [{"order": "parallel spins", "energy_meV_per_magnetic_atom": 0}, {"order": "spins opposed in half of the Rh–Rh pairs at 7.32 Å", "energy_meV_per_magnetic_atom": 10.9}, {"order": "spins opposed in 3/4 of the Rh–Rh pairs at 7.32 Å", "energy_meV_per_magnetic_atom": 21}, {"order": "spins opposed in all of the Rh–Rh pairs at 7.32 Å", "energy_meV_per_magnetic_atom": 34}]}, "structure": {"cell": {"a": 9.827, "b": 10.438, "c": 11.43}, "sites": [["Rb", "8f", 0.25, 0.25, 0.25], ["Rh", "4a", 0, 0, 0], ["I", "8g", 0.2693, 0, 0], ["Br", "8h", 0, 0.238, 0], ["Br", "8i", 0, 0, 0.2198]], "relaxed_in": "r²SCAN+rVV10", "starting_structure": "a calculated one from the Alexandria database"}, "ground_state": {"method": "r²SCAN+rVV10", "program": "dft", "energy_above_hull_meV_per_atom": 57}, "notes_on_the_results": {"notes": ["By their coarse meshes of k-points, the list's energies can be several meV off.", "The polarisation is averaged over about 0.1 eV, and is negative since it favours the minority spin.", "The crystal's relaxation began in space group I4/mmm with 9 atoms in the primitive cell, and didn't keep that symmetry.", "The magnetic order is undecided, since the lowest states are too close to rank with confidence. One of them has opposed spins and no net moment, and the values are for another.", "This is the lowest state found from seven collinear starts. The list's distances and energies, per Rh, are from rougher runs with fewer k-points, on the structure to which parallel spins first relaxed. With the two compared states relaxed and with the full k-points, the best other state lies within 0.1 meV per Rh of it. The list leaves out the state without moments, which lies at +37.", "Parallel spins gain 9.3 meV per Rh on leaving the crystal's symmetry, under which the electrons share a degenerate level's orbitals equally. That comes from filling some of those orbitals rather than others, together with the distortion, and mostly from the filling if the atoms hardly move.", "It isn't a half-metal: the majority spin has a gap of 0.99 eV, but the Fermi level lies 0.06 eV below it."]}}